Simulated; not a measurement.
{"formula": "Sc5CoRh4", "space_group": "P4/mmm", "property": "plasma frequency and Fermi velocity", "method": {"name": "r²SCAN", "program": "The DFT code and BoltzTraP2 26.3.1", "known_error": "In our tests on 28 metals, its plasma frequencies missed the measured ones by 13% in the median and were mostly too high, most of all in the magnets Fe and FeSn, at 1.7 and 2.6 times the measured."}, "notes": ["BoltzTraP2 interpolated the bands from 16065 irreducible k-points. The sums over the Fermi surface are at 300 K, without spin–orbit coupling. The plasma frequency is Drude's, unscreened. All electrons are taken to have one mean free path λ, which isn't calculated. Correlations that make electrons heavier are left out.", "These are the figures of the magnetic order that is given, and can change much with that order.", "The remaining notes are on the crystal's structure and ground state.", "r²SCAN can give a metal moments that are too large, or that the real one lacks, and can choose the wrong order."], "caution": "The crystal's structure or ground state is in some doubt; see the notes after the results.", "structure": {"cell": {"a": 3.202, "c": 15.932}, "sites": [["Sc", "1a", 0, 0, 0], ["Sc", "2g", 0, 0, 0.2022], ["Sc", "2g", 0, 0, 0.404], ["Co", "1d", 0.5, 0.5, 0.5], ["Rh", "2h", 0.5, 0.5, 0.1007], ["Rh", "2h", 0.5, 0.5, 0.3017]], "relaxed_in": "r²SCAN", "starting_structure": "a calculated one from the Alexandria database"}, "values": {"plasma_frequency_eV": 3.16, "rms_fermi_velocity_1e5_m_per_s": 4.99, "resistivity_times_mean_free_path_1e-16_ohm_m2": 26.6, "lowest_plasma_frequency_eV": 2.23, "highest_plasma_frequency_eV": 3.54, "resistivity_times_mean_free_path_along_best_axis_1e-16_ohm_m2": 21.2, "resistivity_times_mean_free_path_along_worst_axis_1e-16_ohm_m2": 53.8}, "ground_state": {"method": "r²SCAN", "program": "dft", "energy_above_hull_meV_per_atom": 0, "magnetic_order": "antiferromagnetic", "kind_of_order_is_decided_in_this_method": false}, "notes_on_the_results": {"notes": ["The plasma frequency is 3.54 eV in the ab plane and 2.23 along c, with a root mean square of 3.16. On their own k-mesh, these sums have 0.25 states per eV and atom at the Fermi level.", "The resistivity times λ is 21.2 × 10⁻¹⁶ Ω m² in the ab plane and 53.8 along c, with a harmonic mean of 26.6.", "The remaining notes are on the crystal's structure and ground state.", "The magnetic order is undecided, since the lowest states are too close to rank with confidence."]}, "run_times": {"this_property": ["r²SCAN single point with band energies, 112 runs (20 atoms, 256 k-points, spin-polarised): from 45 s (bands at 36 k-points) to 1.8 min (bands at 303 k-points) on 16 vCPUs (AMD EPYC), summing to 2.6 h.", "BoltzTraP2, band interpolation and Boltzmann transport, 6 runs (20 atoms, 36 bands): from 9 s (36 irreducible k-points) to 1.7 min (3,024 irreducible k-points) on 4 vCPUs (Intel Xeon), summing to 2.9 min.", "BoltzTraP2, band interpolation and Boltzmann transport, 2 runs (20 atoms, 36 bands): 5.7 min (7,714 irreducible k-points) and 31 min (16,065 irreducible k-points) on 32 vCPUs.", "Together these used 62 vCPU-hours."]}}